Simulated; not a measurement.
{"case": "Ga in place of Si at the interface of NiSi₂(111) on Si(111), type B", "method": "The results below are calculated by density functional theory, and not measured. Each follows the name of its functional. The learned potential PET-MAD relaxed 189 starting structures. From its lowest and displacements of the best, r²SCAN in our DFT code (PAW, 500 eV, Gaussian smearing of 0.1 eV) relaxed 13 to 0.02 eV/Å on a shifted 3×3 k-mesh, and gave the listed sites' values on 6×6. The slab has a dipole correction. Its two ends are held, at the distance that PET-MAD's relaxation or else the clean cell gave, unless r²SCAN's stress across it was over 0.3 GPa and so reset that. HSE06, also in our DFT code, ran on the whole cell at r²SCAN's structures. Its value is its difference from r²SCAN on 4×4, added to r²SCAN's. Taking that on 3×3 instead moves the energies and shifts that are given by up to 0.04 eV. For 4 of HSE06's sites our DFT code warned that a state with a gap or unpaired electrons might lie lower, which wasn't pursued. Band edges are the bulk crystal's in the same functional, placed in the cell by the potential at its atoms. For the lower density, only each region's lowest site, and any undistorted rival of a distorted one, were relaxed again by r²SCAN in a wider cell, with spin where they had it and values on 3×3. The meshes leave a change of under about 0.03 eV between the densities unresolved. A site has spin only where a moment is given. Nothing has spin–orbit coupling.", "check_against_measurements": "This method failed its check against measurements: r²SCAN missed 14 segregation and partition energies at silicides and germanides by 0.46 eV (root mean square), against 0.28 eV for guessing zero, though nearly all of those rest on one study each and about half weren't at equilibrium. Its shifts at the lowest site missed 22 measured changes in the effective barrier, mostly at unknown densities of dopant, by 0.26 eV, against 0.29 eV for guessing no change, and had the right sign for only 11 of the 15 that were 0.1 eV or more. No measurement tested the segregation energy from the semiconductor's interior, which site is lowest, the barriers themselves, or any value in HSE06 or at the lower density.", "numerical_checks": "In 24 cases at contacts, r²SCAN single points in VASP came within 0.08 eV of our DFT code's for one segregation energy each and any shift, and a finer k-mesh moved those by up to 0.04 eV. A longer search found no lower site for that energy but for a form of Se in Si that only a dense sheet can take. A slab thinner by a fifth moved four dopants' energies at one contact by up to 0.07 eV from the semiconductor's interior and 0.13 eV from the metal's.", "limits": "This is one ordered interface at 0 K, with one dopant atom in each cell. It has no steps, dislocations, vacancies, clusters or second phases, which can dominate a real sample, and nothing tests whether so much of the dopant would dissolve.", "interface": "Calculated figures here are r²SCAN's, unless another method is named. NiSi₂ (fluorite type, space group Fm-3m, with a = 5.39 Å before straining) is laid with its (111) face on Si(111), and its [−1 0 1] direction along the semiconductor's [1 0 −1]. The semiconductor has r²SCAN's own lattice, and the contact is strained to fit it, by +1.1% both along that direction and across it. That leaves it under a mean tension of 2.2 GPa, which a relaxed film lacks. That stress lowers a dopant's energy inside the contact by about 0.07 eV for each 5 Å³ that it adds, and does the opposite for one that shrinks the crystal. The Si ends in a plane of 4 Si. The next plane has 4 Si, and the one over it 4 Ni. The bonds from the semiconductor to the contact, up to 1.2 times the sum of the covalent radii, are 4 Si–Si of 2.36 Å. In type B the silicide is turned by 180° about the normal. Each Ni atom at the interface has seven Si neighbours. The slab has 29 Å of the semiconductor under 14 Å of the contact. The contact's far face is held on the strained crystal's sites, and is bare. Hydrogen closes every bond of the semiconductor's far face. The learned potential PET-MAD searched over where each crystal ends and how the two lie, with single atoms of Ni and Si added or removed, and r²SCAN relaxed 3 of its lowest structures. The lowest with no twin inside the Si was taken. Short anneals with that potential then found no lower arrangement of the same atoms. The search may have missed a lower structure, and kept only abrupt ones, so any mixing or further reaction of the two crystals is left out. The structure wasn't compared with a measured one.", "definitions": "The segregation energy is that of the cell with Ga on the lowest site found at the interface, less that with it on the lowest found in one side's interior, both in place of Si. It is negative where the dopant prefers the interface, which reaches from about 4.5 Å under the boundary to 3.4 Å over it. The boundary is the height at which Si, below, meets NiSi₂. The energies in sites count from that lowest site at the interface. Every cell is neutral and has one dopant, so in an interior too the dopants form a sheet. Its carriers can pass to the other side, 1 to 2 nm away, so that reference isn't a bulk crystal's at a set Fermi level. The shift is the doped cell's barrier for electrons less the clean cell's, from the electrostatic potential at the deep atoms of each side, so that it includes any band bending in the first 1 to 2 nm. The barrier for holes changes by as much the other way. A barrier lies between the Fermi level and a band edge of bulk Si, and is negative where the Fermi level is in that band. Ga was also tried in place of Ni or as an interstitial, with DFT only where the potential put that near the lowest. Sites that replace different atoms are compared at the chemical potentials that the crystals Si and NiSi₂ set.", "dopant_density_in_1e14_per_cm2": 1.95, "segregation_energy_eV": {"from the interior of Si": {"r2SCAN": -0.61, "HSE06": -0.92}, "from the interior of NiSi₂": {"r2SCAN": 0.48, "HSE06": 0.52}}, "electron_barrier_shift_eV": {"r2SCAN": 0.04, "HSE06": 0.12}, "lowest_site_at_the_interface": {"relaxed_in": "r2SCAN", "place": "the third atomic layer of NiSi₂", "sort": "in place of Si", "height_over_the_boundary_A": 2.6, "neighbours": "4 Ni at 2.35 to 2.51 Å and 3 Si at 2.62 Å", "replaces_atom": 82}, "partition_energy_eV": {"inside NiSi₂ less inside Si": {"r2SCAN": -1.09, "HSE06": -1.44}}, "barriers_eV": {"r2SCAN": {"clean": {"for electrons": 0.69, "for holes": 0.09}, "doped": {"for electrons": 0.73, "for holes": 0.05}}, "HSE06": {"clean": {"for electrons": 0.87, "for holes": 0.28}, "doped": {"for electrons": 0.99, "for holes": 0.16}}}, "at_a_lower_density_in_r2SCAN": {"dopant_density_in_1e14_per_cm2": 0.49, "segregation_energy_eV": {"from the interior of Si": -0.66, "from the interior of NiSi₂": 0.46}, "electron_barrier_shift_eV": 0.01, "neighbours_at_the_interface": "4 Ni at 2.36 to 2.52 Å and 3 Si at 2.62 Å"}, "sites": [{"relaxed_in": "r2SCAN", "place": "the interior of Si", "sort": "in place of Si", "height_over_the_boundary_A": -14.6, "neighbours": "4 Si at 2.38 to 2.39 Å", "replaces_atom": 36, "counts_as_the_interface": false, "energy_eV": {"r2SCAN": 0.61, "HSE06": 0.92}, "raises_the_upper_ends_levels_against_the_lowers_by_eV": {"r2SCAN": -0.16}}, {"relaxed_in": "r2SCAN", "place": "the sixth atomic layer of Si", "sort": "in place of Si", "height_over_the_boundary_A": -8.3, "neighbours": "4 Si at 2.37 to 2.39 Å", "replaces_atom": 40, "counts_as_the_interface": false, "energy_eV": {"r2SCAN": 0.61}, "raises_the_upper_ends_levels_against_the_lowers_by_eV": {"r2SCAN": -0.11}}, {"relaxed_in": "r2SCAN", "place": "the third atomic layer of Si", "sort": "in place of Si", "height_over_the_boundary_A": -4.3, "neighbours": "4 Si at 2.37 to 2.39 Å", "replaces_atom": 43, "counts_as_the_interface": true, "energy_eV": {"r2SCAN": 0.57, "HSE06": 0.83}, "electron_barrier_shift_eV": {"r2SCAN": 0.08, "HSE06": 0.26}}, {"relaxed_in": "r2SCAN", "place": "the second atomic layer of Si", "sort": "in place of Si", "height_over_the_boundary_A": -2.0, "neighbours": "4 Si at 2.36 to 2.38 Å", "replaces_atom": 77, "counts_as_the_interface": true, "energy_eV": {"r2SCAN": 0.56}, "electron_barrier_shift_eV": {"r2SCAN": 0.09}}, {"relaxed_in": "r2SCAN", "place": "the first atomic layer of Si", "sort": "in place of Si", "height_over_the_boundary_A": -1.2, "neighbours": "4 Si at 2.35 to 2.41 Å", "replaces_atom": 78, "counts_as_the_interface": true, "energy_eV": {"r2SCAN": 0.47}, "electron_barrier_shift_eV": {"r2SCAN": 0.07}}, {"relaxed_in": "r2SCAN", "place": "the first atomic layer of NiSi₂", "sort": "in place of Si", "height_over_the_boundary_A": 1.1, "neighbours": "4 Si at 2.38 to 2.66 Å and 3 Ni at 2.47 Å", "replaces_atom": 79, "counts_as_the_interface": true, "energy_eV": {"r2SCAN": 0.03, "HSE06": 0.07}, "electron_barrier_shift_eV": {"r2SCAN": 0.05, "HSE06": 0.16}}, {"relaxed_in": "r2SCAN", "place": "the third atomic layer of NiSi₂", "sort": "in place of Si", "height_over_the_boundary_A": 2.6, "neighbours": "4 Ni at 2.35 to 2.51 Å and 3 Si at 2.62 Å", "replaces_atom": 82, "counts_as_the_interface": true, "energy_eV": {"r2SCAN": 0.0, "HSE06": 0.0}, "electron_barrier_shift_eV": {"r2SCAN": 0.04, "HSE06": 0.12}}, {"relaxed_in": "r2SCAN", "place": "the interior of NiSi₂", "sort": "in place of Si", "height_over_the_boundary_A": 7.3, "neighbours": "4 Ni at 2.39 to 2.41 Å and 4 Si at 2.69 to 2.71 Å", "replaces_atom": 105, "counts_as_the_interface": false, "energy_eV": {"r2SCAN": -0.45}}, {"relaxed_in": "r2SCAN", "place": "the interior of NiSi₂", "sort": "in place of Si", "height_over_the_boundary_A": 8.8, "neighbours": "4 Ni at 2.39 to 2.41 Å and 4 Si at 2.68 to 2.70 Å", "replaces_atom": 109, "counts_as_the_interface": false, "energy_eV": {"r2SCAN": -0.48, "HSE06": -0.52}}], "change_in_an_electrons_potential_energy": {"about": "In r²SCAN, with the dopant on that lowest site: the median over the other atoms in slices of 4 Å, against the deep atoms of Si.", "height_over_the_boundary_A": [-30, -27, -22, -17, -14, -10, -6, -2, 2, 6, 10, 14], "eV": [0.0, 0.0, 0.0, 0.0, 0.01, 0.01, 0.02, 0.02, 0.08, 0.0, -0.04, -0.04]}, "structures": {"about": "Cartesian positions in Å, both relaxed in r²SCAN. The doped one has the lowest site at the interface, and began from PET-MAD's relaxed structure. Atoms count from 1.", "cell": [[7.6993, 0.0, 0.0], [-3.8496, 6.6678, 0.0], [0.0, 0.0, 59.7085]], "boundary_z": 38.21, "held_atoms": [1, 2, 8, 9, 15, 16, 22, 23, 29, 30, 31, 32, 111, 113, 114, 121, 123, 124, 131, 133, 134, 141, 143, 144], "clean": ["Si 3.845 2.228 7.995", "Si 5.770 3.340 8.754", "Si -1.931 3.341 11.108", "Si -0.007 4.453 11.895", "Si -0.009 4.453 14.251", "Si 1.916 5.565 15.037", "Si 1.914 5.565 17.394", "Si 1.922 5.563 7.995", "Si -0.003 0.006 8.755", "Si 7.693 0.007 11.109", "Si 1.918 1.119 11.895", "Si 1.916 1.119 14.252", "Si 3.841 2.231 15.037", "Si 3.839 2.231 17.394", "Si -0.003 2.229 7.996", "Si 1.921 3.341 8.756", "Si 1.919 3.341 11.110", "Si 3.843 4.453 11.896", "Si 3.841 4.453 14.252", "Si -1.934 5.565 15.037", "Si -1.935 5.565 17.394", "Si -1.929 5.562 7.995", "Si 3.846 0.006 8.754", "Si 3.843 0.007 11.109", "Si 5.767 1.119 11.895", "Si 5.766 1.119 14.251", "Si -0.009 2.231 15.037", "Si -0.011 2.231 17.394", "H 3.842 2.230 6.500", "H 1.920 5.561 6.500", "H 0.000 2.229 6.501", "H -1.929 5.562 6.500", "Si 7.688 0.009 18.180", "Si 7.686 0.010 20.537", "Si 1.911 1.121 21.322", "Si 1.910 1.122 23.679", "Si 3.834 2.234 24.465", "Si 3.832 2.234 26.822", "Si 5.756 3.346 27.607", "Si 5.755 3.346 29.964", "Si -0.020 4.458 30.750", "Si -0.023 4.459 33.107", "Si 1.902 5.571 33.892", "Si 5.763 3.343 18.180", "Si -1.938 3.343 20.537", "Si -0.013 4.455 21.322", "Si -0.015 4.456 23.679", "Si 1.909 5.567 24.465", "Si 1.907 5.568 26.822", "Si 7.681 0.012 27.607", "Si 7.680 0.012 29.964", "Si 1.905 1.124 30.750", "Si 1.902 1.125 33.107", "Si 3.826 2.237 33.892", "Si 3.839 0.009 18.180", "Si 3.837 0.010 20.537", "Si 5.761 1.121 21.322", "Si 5.759 1.122 23.679", "Si -0.016 2.233 24.465", "Si -0.018 2.234 26.822", "Si 1.907 3.346 27.607", "Si 1.905 3.346 29.964", "Si 3.829 4.458 30.750", "Si 3.827 4.459 33.107", "Si -1.948 5.571 33.892", "Si 1.914 3.343 18.180", "Si 1.912 3.344 20.536", "Si 3.836 4.455 21.322", "Si 3.834 4.456 23.679", "Si -1.941 5.567 24.465", "Si -1.943 5.568 26.822", "Si 3.831 0.012 27.607", "Si 3.830 0.012 29.964", "Si 5.754 1.124 30.750", "Si 5.752 1.125 33.107", "Si -0.023 2.237 33.892", "Si 1.907 5.567 36.251", "Si 7.682 0.010 37.032", "Si 7.652 0.027 39.392", "Ni 1.877 5.584 40.234", "Si 1.863 5.592 42.462", "Si 1.875 1.140 40.777", "Ni -0.063 4.481 43.215", "Si 3.831 2.233 36.251", "Si 5.757 3.344 37.032", "Si 5.728 3.361 39.393", "Ni 3.802 2.250 40.234", "Si 3.788 2.258 42.462", "Si -0.050 4.474 40.777", "Ni 1.862 1.147 43.215", "Si -1.943 5.567 36.251", "Si 3.832 0.010 37.032", "Si 3.803 0.027 39.393", "Ni -1.973 5.584 40.235", "Si -1.987 5.591 42.462", "Si 5.725 1.140 40.777", "Ni 3.787 4.481 43.215", "Si -0.018 2.233 36.251", "Si 1.907 3.344 37.032", "Si 1.878 3.361 39.392", "Ni -0.048 2.250 40.234", "Si -0.062 2.258 42.462", "Si 3.800 4.474 40.777", "Ni 5.712 1.147 43.215", "Si 5.732 1.135 45.525", "Si 1.866 3.367 43.935", "Ni 3.811 0.021 46.274", "Si 3.834 0.008 48.603", "Si -0.035 2.242 47.041", "Ni -1.935 5.562 49.360", "Si -1.929 5.558 51.691", "Si 5.766 1.115 50.157", "Ni 3.845 4.446 52.450", "Si 3.846 0.001 53.209", "Si 3.808 4.469 45.525", "Si 3.790 0.034 43.935", "Ni 1.886 3.355 46.274", "Si 1.909 3.342 48.603", "Si -1.960 5.576 47.041", "Ni -0.011 2.228 49.360", "Si -0.004 2.224 51.691", "Si 3.842 4.449 50.157", "Ni 5.770 1.112 52.450", "Si 1.921 3.335 53.209", "Si 1.883 1.135 45.525", "Si 5.715 3.368 43.935", "Ni 7.661 0.022 46.274", "Si 7.684 0.008 48.603", "Si 3.814 2.242 47.041", "Ni 1.914 5.561 49.360", "Si 1.920 5.558 51.691", "Si 1.917 1.115 50.157", "Ni -0.004 4.446 52.450", "Si 7.695 0.001 53.209", "Si -0.042 4.468 45.525", "Si 7.640 0.033 43.935", "Ni 5.736 3.355 46.274", "Si 5.759 3.342 48.603", "Si 1.890 5.576 47.041", "Ni 3.839 2.228 49.360", "Si 3.845 2.224 51.691", "Si -0.008 4.449 50.157", "Ni 1.921 1.112 52.450", "Si 5.771 3.335 53.209"], "doped": ["Si 3.845 2.228 7.967", "Si 5.770 3.340 8.726", "Si -1.932 3.341 11.081", "Si -0.008 4.453 11.868", "Si -0.010 4.453 14.225", "Si 1.914 5.565 15.010", "Si 1.911 5.566 17.367", "Si 1.922 5.563 7.968", "Si -0.003 0.006 8.727", "Si 7.693 0.007 11.082", "Si 1.917 1.119 11.868", "Si 1.915 1.119 14.225", "Si 3.839 2.231 15.010", "Si 3.836 2.232 17.367", "Si -0.003 2.229 7.968", "Si 1.921 3.341 8.729", "Si 1.918 3.341 11.083", "Si 3.842 4.453 11.868", "Si 3.840 4.453 14.225", "Si -1.936 5.565 15.011", "Si -1.938 5.566 17.368", "Si -1.929 5.562 7.967", "Si 3.846 0.006 8.727", "Si 3.843 0.007 11.082", "Si 5.767 1.119 11.868", "Si 5.764 1.120 14.224", "Si -0.011 2.231 15.010", "Si -0.014 2.232 17.367", "H 3.842 2.230 6.472", "H 1.920 5.561 6.473", "H 0.000 2.229 6.473", "H -1.929 5.562 6.472", "Si 7.685 0.010 18.153", "Si 7.682 0.011 20.510", "Si 1.907 1.123 21.296", "Si 1.903 1.124 23.653", "Si 3.827 2.236 24.439", "Si 3.824 2.238 26.797", "Si 5.748 3.350 27.582", "Si 5.744 3.352 29.939", "Si -0.031 4.464 30.725", "Si -0.036 4.467 33.083", "Si 1.888 5.580 33.865", "Si 5.760 3.344 18.153", "Si -1.942 3.345 20.510", "Si -0.018 4.457 21.296", "Si -0.022 4.458 23.653", "Si 1.903 5.570 24.439", "Si 1.899 5.572 26.796", "Si 7.672 0.016 27.582", "Si 7.669 0.019 29.939", "Si 1.894 1.130 30.723", "Si 1.889 1.134 33.080", "Si 3.812 2.245 33.869", "Si 3.835 0.010 18.153", "Si 3.832 0.011 20.510", "Si 5.756 1.123 21.296", "Si 5.753 1.124 23.654", "Si -0.022 2.236 24.439", "Si -0.026 2.238 26.797", "Si 1.898 3.350 27.582", "Si 1.895 3.353 29.940", "Si 3.819 4.464 30.725", "Si 3.814 4.467 33.083", "Si -1.961 5.581 33.868", "Si 1.910 3.344 18.153", "Si 1.907 3.345 20.510", "Si 3.831 4.457 21.296", "Si 3.828 4.458 23.653", "Si -1.947 5.570 24.439", "Si -1.951 5.572 26.797", "Si 3.823 0.016 27.582", "Si 3.820 0.018 29.939", "Si 5.743 1.131 30.725", "Si 5.738 1.135 33.083", "Si -0.035 2.244 33.868", "Si 1.889 5.580 36.222", "Si 7.660 0.021 37.013", "Si 7.641 0.031 39.375", "Ni 1.874 5.591 40.218", "Si 1.868 5.584 42.449", "Ga 1.874 1.145 40.754", "Ni -0.058 4.477 43.202", "Si 3.810 2.245 36.228", "Si 5.739 3.357 36.997", "Si 5.725 3.365 39.354", "Ni 3.850 2.285 40.196", "Si 3.793 2.249 42.439", "Si -0.049 4.480 40.751", "Ni 1.865 1.141 43.267", "Si -1.960 5.584 36.228", "Si 3.818 0.022 37.013", "Si 3.806 0.029 39.376", "Ni -1.976 5.532 40.194", "Si -1.982 5.587 42.438", "Si 5.724 1.145 40.752", "Ni 3.789 4.474 43.202", "Si -0.032 2.244 36.228", "Si 1.888 3.362 37.014", "Si 1.873 3.375 39.376", "Ni -0.101 2.285 40.195", "Si -0.055 2.251 42.438", "Si 3.797 4.481 40.753", "Ni 5.716 1.137 43.204", "Si 5.735 1.126 45.511", "Si 1.868 3.364 43.930", "Ni 3.819 0.013 46.277", "Si 3.837 0.006 48.606", "Si -0.036 2.240 47.036", "Ni -1.934 5.559 49.357", "Si -1.929 5.558 51.691", "Si 5.767 1.114 50.155", "Ni 3.845 4.446 52.450", "Si 3.846 0.001 53.209", "Si 3.808 4.465 45.509", "Si 3.796 0.027 43.929", "Ni 1.888 3.358 46.277", "Si 1.910 3.344 48.604", "Si -1.959 5.571 47.036", "Ni -0.009 2.226 49.357", "Si -0.004 2.224 51.691", "Si 3.843 4.447 50.155", "Ni 5.770 1.112 52.450", "Si 1.921 3.335 53.209", "Si 1.884 1.130 45.539", "Si 5.720 3.361 43.912", "Ni 7.657 0.013 46.278", "Si 7.681 0.004 48.605", "Si 3.816 2.239 47.036", "Ni 1.915 5.560 49.367", "Si 1.920 5.558 51.691", "Si 1.919 1.113 50.153", "Ni -0.004 4.446 52.450", "Si 7.695 0.001 53.209", "Si -0.038 4.466 45.510", "Si 7.641 0.027 43.931", "Ni 5.739 3.350 46.260", "Si 5.760 3.340 48.597", "Si 1.889 5.573 47.047", "Ni 3.841 2.227 49.357", "Si 3.845 2.224 51.691", "Si -0.008 4.447 50.155", "Ni 1.921 1.112 52.450", "Si 5.771 3.335 53.209"]}, "notes_on_the_results": {"warnings": ["In r²SCAN Ga lies lower inside NiSi₂ than on any site that was found at the interface."]}, "run_times": ["r²SCAN relaxation in our DFT code, 14 runs (144 atoms): 114 to 450 s each on 16 vCPUs (AMD EPYC, Intel Xeon).", "search of the dopant's sites with the learned potential PET-MAD (144 atoms): 432 s on 16 vCPUs (AMD EPYC).", "r²SCAN single point in our DFT code, 25 runs (144 atoms): 73 to 389 s each on 16 vCPUs (AMD EPYC).", "HSE06 single point in our DFT code, 12 runs (144 atoms): 202 to 403 s each on 32 vCPUs (AMD EPYC).", "r²SCAN relaxation in our DFT code, 4 runs (576 atoms): 519 to 693 s each on 60 vCPUs (AMD EPYC, Intel Xeon).", "r²SCAN single point in our DFT code, 4 runs (576 atoms): 617 to 798 s each on 60 vCPUs (AMD EPYC, Intel Xeon).", "r²SCAN band edges of a bulk crystal in our DFT code, 2 runs (2 atoms): 5 s each on 16 vCPUs (AMD EPYC).", "HSE06 band edges of a bulk crystal in our DFT code (2 atoms): 7 s on 16 vCPUs (AMD EPYC)."]}